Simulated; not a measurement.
{"series": "A molecule parts over two of the surface's atoms (the etchant: HBr; the proton's relay: none; the atoms to which its halves are drawn: a cation and S)", "what_changes": "the surface and its site", "about": "These values are gathered from the members' own records, and the series may have further members that aren't given here. A pair of members is compared in the methods that have both. The methods disagree on it if two put it in opposite orders, each by more than any stated margin, and it's otherwise too close to tell if one is within that margin. Signs are counted likewise. A percentage is null where the mean size is within the margin. Agreement between methods doesn't show that they're right.", "quantities": [{"quantity": "the adsorption energy, in eV", "methods_and_checks": ["Plane-wave PAW DFT on slabs in the DFT code, with no zero-point terms. A learned potential proposed the structures, r²SCAN+rVV10 converged them, and any other method is a single point on those. This sort of step hasn't been checked against measurements. Where 17 saddles from the same search were set against experiments, mostly for small molecules on silicon and metals, r²SCAN+rVV10's energy from the gas was off by 0.38 eV on average (70% of their mean size), and too low in 16. RPBE has no dispersion term, so can put a state that dispersion binds, as it does a large adsorbed molecule, far too high. The methods' agreement is therefore also counted without it."], "members": [{"member": "a free monolayer of MoS₂, with one top S in 16 missing; Mo and S", "r²SCAN+rVV10": -0.27, "HSE06-D3(BJ)": -0.41, "rev-vdW-DF2": -0.26, "RPBE": 0.13}, {"member": "bare zinc-blende ZnS(110); Zn and S", "r²SCAN+rVV10": -0.43, "HSE06-D3(BJ)": -0.47, "rev-vdW-DF2": -0.35, "RPBE": 0.05, "ωB97M-V": -0.42}], "agreement": {"margin": 0.03, "all methods but RPBE": {"on_each_member's_sign": {"agree": 2, "disagree": 0}, "on_each_pair's_order": {"agree": 1, "disagree": 0}}, "all methods": {"on_each_member's_sign": {"agree": 0, "disagree": 2}, "on_each_pair's_order": {"agree": 1, "disagree": 0}}, "HSE06-D3(BJ) against r²SCAN+rVV10": {"on_each_member's_sign": {"agree": 2, "disagree": 0}, "on_each_pair's_order": {"agree": 1, "disagree": 0}, "mean_difference": -0.09, "mean_absolute_difference_as_percent_of_the_mean_size": 25.7, "mean_absolute_difference_in_changes_between_members_as_percent_of_their_mean_size": 62.5}, "rev-vdW-DF2 against r²SCAN+rVV10": {"on_each_member's_sign": {"agree": 2, "disagree": 0}, "on_each_pair's_order": {"agree": 1, "disagree": 0}, "mean_difference": 0.045, "mean_absolute_difference_as_percent_of_the_mean_size": 12.9, "mean_absolute_difference_in_changes_between_members_as_percent_of_their_mean_size": 43.8}, "RPBE against r²SCAN+rVV10": {"on_each_member's_sign": {"agree": 0, "disagree": 2}, "on_each_pair's_order": {"agree": 1, "disagree": 0}, "mean_difference": 0.44, "mean_absolute_difference_as_percent_of_the_mean_size": 125.7, "mean_absolute_difference_in_changes_between_members_as_percent_of_their_mean_size": 50.0}}}, {"quantity": "the reaction energy, in eV", "methods_and_checks": ["Plane-wave PAW DFT on slabs in the DFT code, with no zero-point terms. A learned potential proposed the structures, r²SCAN+rVV10 converged them, and any other method is a single point on those. This sort of step hasn't been checked against measurements. Where 17 saddles from the same search were set against experiments, mostly for small molecules on silicon and metals, r²SCAN+rVV10's energy from the gas was off by 0.38 eV on average (70% of their mean size), and too low in 16. RPBE has no dispersion term, so can put a state that dispersion binds, as it does a large adsorbed molecule, far too high. The methods' agreement is therefore also counted without it."], "members": [{"member": "a free monolayer of MoS₂, with one top S in 16 missing; Mo and S", "note": "Its path ends as Br (on 1 Mo) + H (on 2 Mo).", "r²SCAN+rVV10": -0.2, "HSE06-D3(BJ)": -0.48, "rev-vdW-DF2": -0.23, "RPBE": 0.65}, {"member": "bare zinc-blende ZnS(110); Zn and S", "note": "Its path ends as Br (on 1 Zn) + H (on 1 S).", "r²SCAN+rVV10": -0.67, "HSE06-D3(BJ)": -0.72, "rev-vdW-DF2": -0.59, "RPBE": -0.12, "ωB97M-V": -0.51}], "agreement": {"margin": 0.03, "all methods but RPBE": {"on_each_member's_sign": {"agree": 2, "disagree": 0}, "on_each_pair's_order": {"agree": 1, "disagree": 0}}, "all methods": {"on_each_member's_sign": {"agree": 1, "disagree": 1}, "on_each_pair's_order": {"agree": 1, "disagree": 0}}, "HSE06-D3(BJ) against r²SCAN+rVV10": {"on_each_member's_sign": {"agree": 2, "disagree": 0}, "on_each_pair's_order": {"agree": 1, "disagree": 0}, "mean_difference": -0.165, "mean_absolute_difference_as_percent_of_the_mean_size": 37.9, "mean_absolute_difference_in_changes_between_members_as_percent_of_their_mean_size": 48.9}, "rev-vdW-DF2 against r²SCAN+rVV10": {"on_each_member's_sign": {"agree": 2, "disagree": 0}, "on_each_pair's_order": {"agree": 1, "disagree": 0}, "mean_difference": 0.025, "mean_absolute_difference_as_percent_of_the_mean_size": 12.6, "mean_absolute_difference_in_changes_between_members_as_percent_of_their_mean_size": 23.4}, "RPBE against r²SCAN+rVV10": {"on_each_member's_sign": {"agree": 1, "disagree": 1}, "on_each_pair's_order": {"agree": 1, "disagree": 0}, "mean_difference": 0.7, "mean_absolute_difference_as_percent_of_the_mean_size": 160.9, "mean_absolute_difference_in_changes_between_members_as_percent_of_their_mean_size": 63.8}}}]}